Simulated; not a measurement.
{"formula": "Mg3Pt2Cu", "space_group": "Cmmm", "property": "plasma frequency and Fermi velocity", "method": {"name": "r²SCAN", "program": "The DFT code and BoltzTraP2 26.3.1", "known_error": "In our tests on 28 metals, its plasma frequencies missed the measured ones by 13% in the median and were mostly too high, most of all in the magnets Fe and FeSn, at 1.7 and 2.6 times the measured."}, "notes": ["BoltzTraP2 interpolated the bands from 860 irreducible k-points. The sums over the Fermi surface are at 300 K, without spin–orbit coupling. The plasma frequency is Drude's, unscreened. All electrons are taken to have one mean free path λ, which isn't calculated. Correlations that make electrons heavier are left out."], "values": {"plasma_frequency_eV": 6.93, "rms_fermi_velocity_1e5_m_per_s": 9.72, "resistivity_times_mean_free_path_1e-16_ohm_m2": 10.5, "lowest_plasma_frequency_eV": 6.87, "highest_plasma_frequency_eV": 7.0, "resistivity_times_mean_free_path_along_best_axis_1e-16_ohm_m2": 10.1, "resistivity_times_mean_free_path_along_worst_axis_1e-16_ohm_m2": 10.8}, "structure": {"cell": {"a": 4.258, "b": 12.809, "c": 3.392}, "sites": [["Mg", "2a", 0, 0, 0], ["Mg", "4i", 0, 0.3314, 0], ["Pt", "4j", 0, 0.1629, 0.5], ["Cu", "2c", 0.5, 0, 0.5]], "relaxed_in": "r²SCAN", "starting_structure": "a calculated one from the Alexandria database"}, "ground_state": {"method": "r²SCAN", "program": "dft", "energy_above_hull_meV_per_atom": 57, "magnetic_order": "none"}, "notes_on_the_results": {"notes": ["The plasma frequency is 7.00 eV along c, 6.92 along a and 6.87 along b, with a root mean square of 6.93. On their own k-mesh, these sums have 0.30 states per eV and atom at the Fermi level.", "The resistivity times λ is 10.1 × 10⁻¹⁶ Ω m² along a, 10.6 along c and 10.8 along b, with a harmonic mean of 10.5."]}, "run_times": {"this_property": ["r²SCAN single point with band energies, 3 runs (6 atoms, 432 k-points): from 17 s (bands at 136 k-points) to 22 s (bands at 320 k-points) on 4 vCPUs (AMD EPYC), summing to 60 s.", "r²SCAN single point with band energies, 2 runs (6 atoms, 432 k-points): 7 s (bands at 375 k-points) and 12 s (bands at 860 k-points) on 16 vCPUs (AMD EPYC).", "BoltzTraP2, band interpolation and Boltzmann transport, 3 runs (6 atoms, 4 bands): from 13 s (136 irreducible k-points) to 18 s (860 irreducible k-points) on 4 vCPUs (AMD EPYC), summing to 46 s.", "Together these used 12 vCPU-minutes."]}}